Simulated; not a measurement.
{"film": "amorphous Ga₂O₃", "defect": "an oxygen vacancy", "method": "Plane-wave PAW DFT in VASP 6.6.1, with the potentials In_d, Ga_d_GW, Zn, O and H, at 450 eV, in a periodic amorphous cell of about 72 metal atoms, made self-consistent at the one k-point (¼, ¼, ¼). Each run begins with a rough one in PBEsol, which in a charged cell gives a BRMIX warning, as it starts from neutral atoms. Every run is a single point at a structure that r²SCAN relaxed in our DFT code, in a cell that a learned potential had quenched. A defect's structure is a minimum from a search about one site. It needn't be the lowest there, nor its charge the stable one. The cell has one defect for about 100 O, and a uniform background cancels any charge. Its O are matched to the perfect film's by the least movement, which also names any vacant site, and a distance from the defect is from the nearest of that site and its H. r²SCAN and LAK are meta-GGAs, and HSE06 is a screened hybrid. A shift is a core electron's binding energy, as XPS sees it, less its element's mean in the perfect cell. An initial-state shift has no hole, and is that of the depth of r²SCAN's 1s level, for the metals too. A shift with the hole comes from the cost in total energy of taking an electron from one atom's O 1s, In 3d, Ga 2p or Zn 2p shell and out of the cell, while the valence electrons relax, without spin, and the atoms and the other core electrons are held. That cost less the 1s level's depth is set against its mean over eight O, or two atoms of that metal, drawn at random from the perfect cell, and the difference is added to the initial-state shift. A defect's cell is aligned with the perfect one on the levels of the half of the atoms that lie furthest from the defect. The atoms described are any hydroxyl's O, the nearest metal to any H on metal and, where electrons are trapped, the nearby metal or pair of metals whose spheres gain most s electrons in r²SCAN. Beside an H, those must also match the metals that hold the electrons in our DFT code. If that leaves no O or no metal, the most changed one is added, which is that within 4 Å whose 1s level the defect moves most, up or down. In, Ga and Zn count as bonded to O within 2.65, 2.35 and 2.5 Å, and to H within 2.45, 2.2 and 2.25, and H to O within 1.3.", "film's_making": "The film is modelled by 8 cubic, periodic and stoichiometric cells of 180 atoms, with no surface and no hydrogen of their own. A learned potential cooled each from a melt, at 10 K/ps from 1,900 to 700 K, at no pressure. r²SCAN relaxed the cells to zero pressure, though a cube keeps a shear stress of about 1 GPa, and aged them: it put a vacancy (neutral, and +2) or a proton at each O, or a hydride beside each metal atom, relaxed, undid that and relaxed again, and kept any form that was over 0.04 eV lower with no O–O or metal–metal bond. A wider search can still find lower ones. A sputtered or ALD film isn't made so, and its structure may differ.", "known_errors": "An initial-state shift can have the wrong sign beside a defect: in our first 450 or so defects, r²SCAN's hole added 0.4 to 1.0 eV at a hydroxyl, and took 0.3 to 1.0 eV from a metal with trapped electrons, 0.2 ± 0.1 from a hydride's metal and 0.1 ± 0.2 from an O beside a vacancy. Beside a charged defect that was alone, with no free carriers, the shifts would be roughly 0.2 eV higher for each positive charge and lower for each negative one, which can be 100% of them, and that isn't added. The few drawn atoms leave the zero of the shifts with a hole unsure by about 0.04 eV, or 8% of a shift of 0.5 eV. In five defects' cells, a cutoff of 600 eV or four k-points moved r²SCAN's shifts by at most 0.01 eV, or 2% of their mean size. Between gases, such shifts were within about 5% of those of PySCF with all electrons, though each metal had only two or three gases. No larger cell was tried, and no second code has repeated a film.", "lab_check": "Against hydroxyls' measured O 1s shifts in eight crystalline hydroxides and oxyhydroxides, r²SCAN's were 14% (0.16 eV) off on average, mostly too small, which passes our bar of 25%. LAK's and HSE06's were 12% off. In amorphous InGaZnO₄, ZnGa₂O₄ and ZnAl₂O₄, seven separations of O 1s from a metal's line, less the same in that metal's own oxide, were 92% (0.23 eV) off in r²SCAN, which misses that bar, though the sources themselves scatter by 0.1 to 0.3 eV. The shifts of metal–metal bonds in GaSe and InSe had the right sign and were 33% too small, but are too few for a test. No shift at a vacancy or a hydride was checked.", "series": "XPS shifts: oxygen vacancies in amorphous Ga₂O₃", "cell": {"name": "cell 3, site 144", "atoms_with_no_defect": "Ga72 O108", "side_Å": 12.74, "film's_density_g/cm³": 5.26}, "charge": "+2", "metals_about_the_vacant_site_in_the_perfect_film": "Ga3", "atoms_within_4_Å_of_the_defect_or_described_below,_by_their_numbers_in_this_cell,_xyz_in_Å": "the vacant site: 0.00 0.00 0.00; Ga 58: -0.83 0.73 1.76; O 153: 0.04 -0.85 2.02; Ga 41: 1.66 -1.33 1.10; O 113: -0.51 2.28 0.78; O 127: 2.21 -1.26 -0.68; O 159: -2.71 -0.43 -0.40; Ga 25: -2.34 0.60 -1.78; O 126: -0.85 0.95 -2.83; O 150: 2.47 0.17 1.90; O 123: 2.29 1.07 -1.88; Ga 18: 0.93 0.49 -2.99; O 89: -1.43 -2.90 -0.77; O 97: -2.62 0.48 2.08; O 103: 0.76 -3.08 1.24; O 87: 0.14 1.54 3.14; O 88: 0.88 -1.36 -3.13; O 155: 2.35 2.51 0.82; Ga 20: -0.97 3.31 -0.79; O 72: -2.79 2.20 -0.85; Ga 67: 2.36 2.68 -0.96; Ga 29: 1.99 -2.46 -2.10; O 149: 0.75 3.36 -1.64; Ga 62: -3.14 -2.21 -0.24; Ga 10: -3.54 1.39 0.75; Ga 11: -0.37 -2.36 3.08; Ga 56: 3.73 -0.13 -1.21; Ga 60: 1.05 3.23 2.07", "about_this_form": ["This form is a minimum in r²SCAN, but not in HSE06. Relaxing it in HSE06 in our DFT code led to another structure, with a move of 0.6 Å. All values here, HSE06's included, are at r²SCAN's structure.", "A wider search in r²SCAN has since found a lower form at this site and charge.", "The film doesn't go back once this defect is undone, so its changes include a lasting rearrangement."], "atoms": [{"line": "O 1s of atom 159", "is": "the most changed O within 4 Å", "neighbours_(and_how_many_O_each_metal_has)": "Ga at 1.76 Å (4 O), Ga at 1.84 Å (4 O), Ga at 2.31 Å (5 O)", "from_the_defect_Å": 2.77, "in_the_perfect_film": "Ga at 1.76 Å (4 O), Ga at 1.80 Å (4 O)", "moved_from_there_Å": 0.58, "initial-state_shift_in_r²SCAN_eV": 0.09, "of_which_the_change_from_the_perfect_film_eV": 0.61, "shift_with_the_hole_eV": {"r²SCAN": 0.01, "LAK": 0.03, "HSE06": 0.02}}, {"line": "Ga 2p of atom 25", "is": "the most changed metal within 4 Å", "neighbours": "O at 1.76, 1.83, 1.86 and 1.90 Å; nearest metal Ga at 2.71 Å", "from_the_defect_Å": 3.0, "in_the_perfect_film": "O at 1.76, 1.81, 1.85 and 1.91 Å; nearest metal Ga at 2.97 Å", "moved_from_there_Å": 0.35, "initial-state_shift_in_r²SCAN_eV": 0.36, "of_which_the_change_from_the_perfect_film_eV": 0.43, "shift_with_the_hole_eV": {"r²SCAN": 0.4, "LAK": 0.36, "HSE06": 0.42}}], "other_atoms_within_4_Å": {"columns": "the atom (and its neighbours), its distance from the defect in Å, its initial-state shift in r²SCAN, and the change in that from the perfect film, in eV", "rows": ["Ga 58 (4 O, was 5 O) 2.07 0.27 -0.07", "O 153 (Ga3, was Ga4) 2.19 0.17 0.19", "Ga 41 (5 O) 2.39 0.08 0.10", "O 113 (Ga3) 2.46 0.29 0.00", "O 127 (Ga3, was Ga4) 2.63 0.27 0.08", "O 126 (Ga3) 3.11 0.98 0.07", "O 150 (Ga3) 3.12 -0.61 -0.01", "O 123 (Ga3) 3.15 0.34 0.15", "Ga 18 (4 O, was 5 O) 3.17 0.64 0.11", "O 89 (Ga3) 3.33 0.19 -0.02", "O 97 (Ga3) 3.39 0.23 -0.02", "O 103 (Ga4, was Ga3) 3.40 -0.33 -0.11", "O 87 (Ga4) 3.50 0.33 0.04", "O 88 (Ga3) 3.52 0.66 0.06", "O 155 (Ga3) 3.53 -0.43 0.10", "Ga 20 (5 O) 3.54 0.26 -0.04", "O 72 (Ga4) 3.65 0.96 0.30", "Ga 67 (4 O) 3.69 -0.02 0.08", "Ga 29 (4 O, was 5 O) 3.80 0.27 0.17", "O 149 (Ga3) 3.81 0.58 0.02", "Ga 62 (4 O) 3.84 0.20 0.30", "Ga 10 (5 O, was 4 O) 3.88 0.41 0.17", "Ga 11 (5 O, was 4 O) 3.90 0.16 0.23", "Ga 56 (5 O) 3.92 0.01 -0.06", "Ga 60 (6 O, was 5 O) 3.98 0.17 0.28"]}, "initial-state_shifts_in_r²SCAN_of_the_cell's_107_O": {"mean_change_from_the_perfect_film_of_the_15_within_4_Å_eV": 0.1, "greatest_eV": {"here": 0.98, "at_the_same_sites_in_the_perfect_film": 0.91}, "number_over_+0.8_eV": {"here": 2, "at_the_same_sites_in_the_perfect_film": 1}}, "rough_addition_to_the_shifts_beside_the_defect_if_it_were_alone,_with_no_background_or_free_carriers,_as_a_point_charge_in_the_film's_calculated_static_permittivity_eV": 0.47, "mean_seconds_for_one_hole_on_16_vCPUs,_with_the_last_two_starting_from_r²SCAN's_orbitals": {"the start in PBEsol": 272, "r²SCAN": 418, "LAK": 382, "HSE06": 2802}, "run_times": ["r²SCAN ground state, with core levels and field gradients, in VASP, 2 runs (179 to 180 atoms): 405 to 475 s each on 16 vCPUs (AMD EPYC, Intel Xeon).", "single points with a core hole in r²SCAN, then LAK, then HSE06, in VASP, 2 runs (179 atoms): 3,836 to 3,915 s each on 16 vCPUs (AMD EPYC).", "LAK ground state, with core levels and field gradients, in VASP (179 atoms): 544 s on 16 vCPUs (Intel Xeon).", "HSE06 ground state, with core levels and field gradients, in VASP (179 atoms): 3,668 s on 16 vCPUs (AMD EPYC)."]}